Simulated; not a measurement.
{"formula": "Mn9Fe4O24", "space_group": "Cm", "property": "orbital make-up of the electronic states", "method": {"name": "r²SCAN+U (U = 1.7 eV on Mn and 2.5 eV on Fe), with Löwdin's projections of the states", "program": "our DFT code", "known_error": "In our tests on eleven compounds of Cr to Ni, VASP's U, which acts on other orbitals than our DFT code's, gave the d states 1 to 9 points more of the valence edge, in one made the lowest empty state another band's, and moved the d states' centre up by up to 0.4 eV and the anion's p down by up to 0.6 in the five where those were compared, while another choice of orbitals often changes a share by 10 to 60% of itself."}, "notes": ["Our DFT code projects the states on free atoms' orbitals, made orthogonal by Löwdin's method, and our own script averages over energy, so counts and shares are approximate.", "A shell's centre is the mean energy of the middle 80% of its filled states, over all its element's atoms, and its marks are the means around their 10% and 90% points. Its count includes its share of the bonds, so a formally empty shell has one too.", "What a shell has below the lowest energy that is counted, as in the 2s bands of N, O and F, is left out, so its count can be short.", "Energies are from the valence-band top, and states are counted down to −12 eV. A shell may have gaps between its marks, so its centre is a mean and needn't be a level. Weight in a distant band can pull a mark far out, and the centre too.", "The U lowers the filled states of the shell that it acts on and raises the empty ones, so these figures depend on its size.", "The shares of the highest filled and the lowest empty state are means over any states that are degenerate with them. Those within 0.3 eV can differ, since a flatter band nearby can outweigh that state.", "The rest of the states lies in shells that aren't named, such as most elements' outer s, or in no orbital, as between the atoms. Most metals' empty p shells aren't projected on, so their neighbours' counts and shares take in part of that weight.", "The remaining notes are on the crystal's structure and ground state.", "In our tests on oxides, the gap in r²SCAN with a U missed measured ones by 0.5 eV on average, and was about as often too wide as too narrow.", "r²SCAN+U can choose the wrong magnetic order, or give one to a crystal that really has none."], "values": {"filled_shells": {"Mn 3d": {"electrons_per_atom": 4.8, "centre_eV": -4.5, "lower_mark_eV": -6.6, "upper_mark_eV": -2.0}, "Fe 3d": {"electrons_per_atom": 5.7, "centre_eV": -5.82, "lower_mark_eV": -7.5, "upper_mark_eV": -2.0}, "O 2p": {"electrons_per_atom": 4.9, "centre_eV": -3.43, "lower_mark_eV": -6.0, "upper_mark_eV": -1.2}}, "shares_within_0.3_eV_of_the_valence_band_top_percent": {"O 2p": 77, "Fe 3d": 19, "Mn 3d": 3, "the rest": 2}, "shares_within_0.3_eV_of_the_conduction_band_bottom_percent": {"Mn 3d": 52, "O 2p": 29, "Fe 3d": 13, "the rest": 6}, "shares_of_the_highest_filled_state_percent": {"O 2p": 79, "Fe 3d": 18, "Mn 3d": 2, "the rest": 1}, "shares_of_the_lowest_empty_state_percent": {"Mn 3d": 55, "O 2p": 36, "Fe 3d": 1, "the rest": 8}, "other_spins_edge_below_the_valence_band_top_eV": 0.52, "other_spins_edge_above_the_conduction_band_bottom_eV": 0.07, "top_and_bottom_have_opposite_spins": true}, "structure": {"cell": {"a": 25.131, "b": 5.799, "c": 5.784, "beta": 102.94}, "sites": [["Mn", "2a", 0, 0, 0], ["Mn", "2a", 0.0004, 0, 0.499], ["Mn", "2a", 0.3325, 0, 0.8289], ["Mn", "2a", 0.6623, 0, 0.6606], ["Mn", "2a", 0.6628, 0, 0.1566], ["Mn", "4b", 0.0819, 0.2494, 0.3289], ["Mn", "4b", 0.4194, 0.2484, 0.6693], ["Fe", "2a", 0.3372, 0, 0.307], ["Fe", "2a", 0.7909, 0, 0.5388], ["Fe", "4b", 0.2477, 0.2376, 0.9923], ["O", "2a", 0.0776, 0, 0.1081], ["O", "2a", 0.0778, 0, 0.542], ["O", "2a", 0.2559, 0, 0.2296], ["O", "2a", 0.2573, 0, 0.7584], ["O", "2a", 0.412, 0, 0.8736], ["O", "2a", 0.417, 0, 0.4571], ["O", "2a", 0.5856, 0, 0.5505], ["O", "2a", 0.5861, 0, 0.1151], ["O", "2a", 0.743, 0, 0.7443], ["O", "2a", 0.7447, 0, 0.2322], ["O", "2a", 0.9234, 0, 0.4563], ["O", "2a", 0.9231, 0, 0.8905], ["O", "4b", 0.0043, 0.2166, 0.2539], ["O", "4b", 0.1587, 0.2829, 0.4045], ["O", "4b", 0.1669, 0.29, 0.9125], ["O", "4b", 0.3309, 0.2243, 0.0483], ["O", "4b", 0.3391, 0.2391, 0.5821], ["O", "4b", 0.4961, 0.2822, 0.7466]], "relaxed_in": "r²SCAN+U (U = 1.7 eV on Mn and 2.5 eV on Fe)", "starting_structure": "a calculated one from the Alexandria database"}, "ground_state": {"method": "r²SCAN+U", "program": "our DFT code", "energy_above_hull_meV_per_atom": 99, "magnetic_order": "ferrimagnetic"}, "run_times": {"this_property": ["Our DFT code, r²SCAN+U single point with density of states (37 atoms, 5×5×5 k-mesh, 10×10×10 k-mesh for the density of states, spin-polarised): 24 min on 16 vCPUs (Intel Xeon)."]}}